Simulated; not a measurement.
{"formula": "Cu2U3O8(CO3)2(OH)2·4H2O", "space_group": "P-1", "property": "orbital make-up of the electronic states", "method": {"name": "r²SCAN+U+rVV10 (U = 3 eV on Cu), with Löwdin's projections of the states", "program": "our DFT code", "known_error": "In our tests on eleven compounds of Cr to Ni, VASP's U, which acts on other orbitals than our DFT code's, gave the d states 1 to 9 points more of the valence edge, in one made the lowest empty state another band's, and moved the d states' centre up by up to 0.4 eV and the anion's p down by up to 0.6 in the five where those were compared, while another choice of orbitals often changes a share by 10 to 60% of itself."}, "notes": ["Our DFT code projects the states on free atoms' orbitals, made orthogonal by Löwdin's method, and our own script averages over energy, so counts and shares are approximate.", "A shell's centre is the mean energy of the middle 80% of its filled states, over all its element's atoms, and its marks are the means around their 10% and 90% points. Its count includes its share of the bonds, so a formally empty shell has one too.", "What a shell has below the lowest energy that is counted, as in the 2s bands of N, O and F, is left out, so its count can be short.", "Energies are from the valence-band top, and states are counted down to −12 eV. A shell may have gaps between its marks, so its centre is a mean and needn't be a level. Weight in a distant band can pull a mark far out, and the centre too.", "The U lowers the filled states of the shell that it acts on and raises the empty ones, so these figures depend on its size.", "In reality the 5f states of U are much changed by spin–orbit coupling and by correlation, which are left out, so their figures are only a rough guide.", "The shares of the highest filled and the lowest empty state are means over any states that are degenerate with them. Those within 0.3 eV can differ, since a flatter band nearby can outweigh that state.", "The rest of the states lies in shells that aren't named, such as most elements' outer s, or in no orbital, as between the atoms. Most metals' empty p shells aren't projected on, so their neighbours' counts and shares take in part of that weight.", "The d shell of U is wide enough to take in part of the neighbours' states, so its weight in the filled states can be too high.", "The remaining notes are on the crystal's structure and ground state.", "In our tests on ten oxides and oxychlorides of divalent Cu, the gap in r²SCAN with a U missed measured ones by 0.4 eV on average, and was from 1.0 too narrow to 0.4 too wide.", "With spin–orbit coupling a gap in r²SCAN+U+rVV10 is usually too narrow, so it needn't be nearer the real one than the gap without.", "r²SCAN+U+rVV10 can choose the wrong magnetic order, or give one to a crystal that really has none."], "caution": "The crystal's structure or ground state is in some doubt; see the notes after the results.", "values": {"filled_shells": {"Cu 3d": {"electrons_per_atom": 9.2, "centre_eV": -3.13, "lower_mark_eV": -5.4, "upper_mark_eV": -1.3}, "U 6d": {"electrons_per_atom": 1.7, "centre_eV": -3.45, "lower_mark_eV": -6.3, "upper_mark_eV": -2.2}, "U 5f": {"electrons_per_atom": 2.5, "centre_eV": -1.88, "lower_mark_eV": -3.5, "upper_mark_eV": -0.6}, "H 1s": {"electrons_per_atom": 0.3, "centre_eV": -7.05, "lower_mark_eV": -8.1, "upper_mark_eV": -4.1}, "C 2p": {"electrons_per_atom": 1.4, "centre_eV": -6.24, "lower_mark_eV": -7.1, "upper_mark_eV": -4.8}, "O 2p": {"electrons_per_atom": 4.7, "centre_eV": -3.14, "lower_mark_eV": -7.1, "upper_mark_eV": -0.9}}, "shares_within_0.3_eV_of_the_valence_band_top_percent": {"O 2p": 72, "U 5f": 14, "Cu 3d": 8, "U 6d": 1, "the rest": 6}, "shares_within_0.3_eV_of_the_conduction_band_bottom_percent": {"U 5f": 91, "Cu 3d": 5, "O 2p": 3, "the rest": 1}, "shares_of_the_highest_filled_state_percent": {"O 2p": 84, "Cu 3d": 10, "U 6d": 1, "the rest": 5}, "shares_of_the_lowest_empty_state_percent": {"U 5f": 99, "O 2p": 1}, "other_spins_edge_below_the_valence_band_top_eV": 0.11, "other_spins_edge_above_the_conduction_band_bottom_eV": 0.0, "top_and_bottom_have_opposite_spins": false}, "structure": {"cell": {"a": 6.898, "b": 7.715, "c": 7.722, "alpha": 90.09, "beta": 94.32, "gamma": 91.59}, "sites": [["Cu", "2i", 0.2643, 0.4939, 0.4965], ["U", "1a", 0, 0, 0], ["U", "2i", 0.4834, 0.8033, 0.862], ["H", "2i", 0.1667, 0.2206, 0.6685], ["H", "2i", 0.1826, 0.7741, 0.3207], ["H", "2i", 0.3234, 0.8226, 0.4875], ["H", "2i", 0.3679, 0.1837, 0.6], ["H", "2i", 0.4742, 0.4597, 0.7573], ["C", "2i", 0.0278, 0.3187, 0.23], ["O", "2i", -0.0045, 0.8627, 0.1946], ["O", "2i", 0.0359, 0.4455, 0.3345], ["O", "2i", 0.1352, 0.742, 0.8409], ["O", "2i", 0.178, 0.2392, 0.1857], ["O", "2i", 0.2511, 0.2495, 0.5749], ["O", "2i", 0.2865, 0.7311, 0.4022], ["O", "2i", 0.3154, 0.991, 0.0129], ["O", "2i", 0.4452, 0.9318, 0.665], ["O", "2i", 0.4615, 0.5592, 0.679], ["O", "2i", 0.4819, 0.3268, 0.9459]], "relaxed_in": "r²SCAN+U+rVV10 (U = 3 eV on Cu)", "starting_structure": "a calculated one from the Materials Project"}, "ground_state": {"method": "r²SCAN+U+rVV10", "program": "our DFT code", "energy_above_hull_meV_per_atom": 0, "magnetic_order": "ferromagnetic", "kind_of_order_is_decided_in_this_method": false}, "notes_on_the_results": {"notes": ["The remaining notes are on the crystal's structure and ground state.", "The magnetic order is undecided, since the lowest states are too close to rank with confidence.", "The gap depends on the order: in r²SCAN+U+rVV10 and on the same k-points, another state, with opposed spins and no net moment, has a gap that is 0.05 eV wider.", "The electrons with a U may settle in several states, and this is the lowest that a search found in this cell."]}, "run_times": {"this_property": ["Our DFT code, r²SCAN+U+rVV10 single point with density of states (37 atoms, 4×4×4 k-mesh, 8×8×8 k-mesh for the density of states, spin-polarised): 4.0 min on 16 vCPUs (AMD EPYC)."]}}